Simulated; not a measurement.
{"series": "Dopants on 4.17% of the Sn sites of SnO₂ (1.1×10²¹ cm⁻³)", "what_changes": "the dopant", "about": "These values are gathered from the members' own records, and the series may have further members that aren't given here. A pair of members is compared in the methods that have both. The methods disagree on it if two put it in opposite orders, each by more than any stated margin, and it's otherwise too close to tell if one is within that margin. Signs are counted likewise. A percentage is null where the mean size is within the margin. Agreement between methods doesn't show that they're right.", "quantities": [{"quantity": "free electrons for each dopant, with holes negative", "methods_and_checks": ["Plane-wave PAW calculations in VASP 6.6.1 (our patched build) of ordered supercells with the undoped lattice, on r²SCAN's structures (with rVV10 in a layered host), with no spin–orbit coupling. Our own script unfolds their bands onto the host's."], "agreement": {"margin": 0.15, "all methods": {"on_each_pair's_order": {"agree": 79, "disagree": 0, "too_close_to_tell": 111}}, "r²SCAN against HSE06": {"on_each_pair's_order": {"agree": 79, "disagree": 0, "too_close_to_tell": 111}, "mean_difference": 0.021, "mean_absolute_difference_as_percent_of_the_mean_size": 9.0}, "TASK against HSE06": {"on_each_pair's_order": {"agree": 79, "disagree": 0, "too_close_to_tell": 111}, "mean_difference": -0.009, "mean_absolute_difference_as_percent_of_the_mean_size": 7.2}, "LAK against HSE06": {"on_each_pair's_order": {"agree": 79, "disagree": 0, "too_close_to_tell": 111}, "mean_difference": -0.002, "mean_absolute_difference_as_percent_of_the_mean_size": 5.1}}}, {"quantity": "the gap between the cell's own filled and empty bands, at the undoped lattice, in eV", "methods_and_checks": ["Plane-wave PAW calculations in VASP 6.6.1 (our patched build) of ordered supercells with the undoped lattice, on r²SCAN's structures (with rVV10 in a layered host), with no spin–orbit coupling. Our own script unfolds their bands onto the host's. It's over the k-points that were run, and counts the dopant's own bands. It's negative where they overlap, and isn't given where the carriers are clearly free or a band is partly filled."], "agreement": {"margin": 0.01, "all methods": {"on_each_pair's_order": {"agree": 85, "disagree": 19, "too_close_to_tell": 1}}, "TASK against HSE06": {"on_each_pair's_order": {"agree": 88, "disagree": 16, "too_close_to_tell": 1}, "mean_difference": -0.494, "mean_absolute_difference_as_percent_of_the_mean_size": 21.6}, "LAK against HSE06": {"on_each_pair's_order": {"agree": 97, "disagree": 6, "too_close_to_tell": 2}, "mean_difference": -0.681, "mean_absolute_difference_as_percent_of_the_mean_size": 29.9}, "r²SCAN against HSE06": {"on_each_pair's_order": {"agree": 80, "disagree": 10, "too_close_to_tell": 1}, "mean_difference": -1.04, "mean_absolute_difference_as_percent_of_the_mean_size": 43.4}}}, {"quantity": "the change in the gap between the host's band edges, at the undoped lattice, in eV", "methods_and_checks": ["Plane-wave PAW calculations in VASP 6.6.1 (our patched build) of ordered supercells with the undoped lattice, on r²SCAN's structures (with rVV10 in a layered host), with no spin–orbit coupling. Our own script unfolds their bands onto the host's. None of these functionals has the carriers' dynamical screening, which narrows a real doped crystal's gap, and only the hybrid has part of their exchange. The gap's narrowing by carriers missed our check: for Si in β-Ga₂O₃ and Zn in GaAs, HSE06 gave only about 12% of that inferred from measurements, and the meta-GGAs about 5%. For 11 isovalent dopants in tetrahedral hosts and In₂O₃, HSE06's change of gap, with the lattice free, always had the measured sign, and a median error of 0.02 eV, or 18% (15 to 34% in the meta-GGAs). It missed our check on the differences between one host's dopants. The array's shape matters. For 147 dopants in two shapes of cell, scaled to one concentration, r²SCAN's change of gap differed by a median of 0.012 eV (28% of it), and for one in ten by over 0.04 eV, or more than its own size. The edges are the host's own, at Γ and at Γ, and each is the mean of any states that the dopant splits, at one k-point of the cell. Its own states, a split-off one or another valley may lie further into the gap."], "agreement": {"margin": 0.01, "all methods": {"on_each_pair's_order": {"agree": 136, "disagree": 10, "too_close_to_tell": 7}}, "TASK against r²SCAN": {"on_each_pair's_order": {"agree": 142, "disagree": 2, "too_close_to_tell": 9}, "mean_difference": -0.0178, "mean_absolute_difference_as_percent_of_the_mean_size": 11.6}, "HSE06 against r²SCAN": {"on_each_pair's_order": {"agree": 123, "disagree": 7, "too_close_to_tell": 6}, "mean_difference": -0.0335, "mean_absolute_difference_as_percent_of_the_mean_size": 21.7}, "LAK against r²SCAN": {"on_each_pair's_order": {"agree": 126, "disagree": 0, "too_close_to_tell": 10}, "mean_difference": -0.0136, "mean_absolute_difference_as_percent_of_the_mean_size": 8.3}}}, {"quantity": "the change in the gap once the lattice is free, in eV", "methods_and_checks": ["Plane-wave PAW calculations in VASP 6.6.1 (our patched build) of ordered supercells with the undoped lattice, on r²SCAN's structures (with rVV10 in a layered host), with no spin–orbit coupling. Our own script unfolds their bands onto the host's. None of these functionals has the carriers' dynamical screening, which narrows a real doped crystal's gap, and only the hybrid has part of their exchange. The gap's narrowing by carriers missed our check: for Si in β-Ga₂O₃ and Zn in GaAs, HSE06 gave only about 12% of that inferred from measurements, and the meta-GGAs about 5%. For 11 isovalent dopants in tetrahedral hosts and In₂O₃, HSE06's change of gap, with the lattice free, always had the measured sign, and a median error of 0.02 eV, or 18% (15 to 34% in the meta-GGAs). It missed our check on the differences between one host's dopants. The array's shape matters. For 147 dopants in two shapes of cell, scaled to one concentration, r²SCAN's change of gap differed by a median of 0.012 eV (28% of it), and for one in ten by over 0.04 eV, or more than its own size. The edges are the host's own, at Γ and at Γ, and each is the mean of any states that the dopant splits, at one k-point of the cell. Its own states, a split-off one or another valley may lie further into the gap. To that is added the undoped host's change of gap, in r²SCAN, under the strain that would free the doped cell."], "agreement": {"margin": 0.01, "all methods": {"on_each_pair's_order": {"agree": 129, "disagree": 3, "too_close_to_tell": 21}}, "TASK against r²SCAN": {"on_each_pair's_order": {"agree": 132, "disagree": 0, "too_close_to_tell": 21}, "mean_difference": -0.0181, "mean_absolute_difference_as_percent_of_the_mean_size": 12.9}, "HSE06 against r²SCAN": {"on_each_pair's_order": {"agree": 117, "disagree": 2, "too_close_to_tell": 17}, "mean_difference": -0.0338, "mean_absolute_difference_as_percent_of_the_mean_size": 24.0}, "LAK against r²SCAN": {"on_each_pair's_order": {"agree": 124, "disagree": 0, "too_close_to_tell": 12}, "mean_difference": -0.0139, "mean_absolute_difference_as_percent_of_the_mean_size": 9.7}}}, {"quantity": "the lattice's mean linear strain over the dopants' density, in Å³"}, {"quantity": "the scattering potential for electrons, in eV Å³", "methods_and_checks": ["Plane-wave PAW calculations in VASP 6.6.1 (our patched build) of ordered supercells with the undoped lattice, on r²SCAN's structures (with rVV10 in a layered host), with no spin–orbit coupling. Our own script unfolds their bands onto the host's. The array folds host states near the conduction edge onto each other, and the dopant's self-consistent potential mixes them. The scattering potential is the root-mean-square matrix element between those that first become nearly level, about 1.50 eV from the edge and 0.65 Å⁻¹ apart, times the cell's volume. Where a second band is nearly level at the same wavevector, the mean includes the element with it too, which may be zero by symmetry. In the Born approximation the rate of scattering between them goes as its square. It isn't a mobility, and says nothing of scattering between other states. It's left out where the dopant mixes them strongly with further levels. It hasn't been checked against measurements."], "agreement": {"margin": 10.0, "all methods": {"on_each_pair's_order": {"agree": 70, "disagree": 0, "too_close_to_tell": 28}}, "HSE06 against LAK": {"on_each_pair's_order": {"agree": 35, "disagree": 0, "too_close_to_tell": 20}, "mean_difference": 1.91, "mean_absolute_difference_as_percent_of_the_mean_size": 13.6}, "TASK against LAK": {"on_each_pair's_order": {"agree": 47, "disagree": 0, "too_close_to_tell": 19}, "mean_difference": 6.08, "mean_absolute_difference_as_percent_of_the_mean_size": 13.7}, "r²SCAN against LAK": {"on_each_pair's_order": {"agree": 46, "disagree": 0, "too_close_to_tell": 20}, "mean_difference": -3.58, "mean_absolute_difference_as_percent_of_the_mean_size": 7.7}}}, {"quantity": "the Fermi level's depth into the conduction band, in eV", "methods_and_checks": ["Plane-wave PAW calculations in VASP 6.6.1 (our patched build) of ordered supercells with the undoped lattice, on r²SCAN's structures (with rVV10 in a layered host), with no spin–orbit coupling. Our own script unfolds their bands onto the host's. The rise of the absorption edge, or of the Fermi level over the valence edge, missed our check: for 10 donors in oxides and GaN, HSE06's was always above the measured one, by a median of 0.24 eV, or 82%, and the meta-GGAs' by 0.23 to 0.29 eV. It had the right order in 39 of the 41 pairs of one lab's samples that differ by over 0.05 eV. Between two shapes of cell, for 120 donors and acceptors in r²SCAN, the dopant's effect on the Fermi level differed by a median of 0.006 eV (2% of its depth), and for one in ten by over 0.04 eV (9%). Its effect on the mass differed by under 4% of the mass for nine in ten."], "agreement": {"margin": 0.03, "all methods": {"on_each_pair's_order": {"agree": 13, "disagree": 0, "too_close_to_tell": 2}}, "TASK against r²SCAN": {"on_each_pair's_order": {"agree": 13, "disagree": 0, "too_close_to_tell": 2}, "mean_difference": -0.19, "mean_absolute_difference_as_percent_of_the_mean_size": 16.8}, "LAK against r²SCAN": {"on_each_pair's_order": {"agree": 14, "disagree": 0, "too_close_to_tell": 1}, "mean_difference": -0.126, "mean_absolute_difference_as_percent_of_the_mean_size": 11.1}, "HSE06 against r²SCAN": {"on_each_pair's_order": {"agree": 9, "disagree": 0, "too_close_to_tell": 1}, "mean_difference": 0.0374, "mean_absolute_difference_as_percent_of_the_mean_size": 5.1}}}, {"quantity": "the electrons' optical mass, in free electron masses", "methods_and_checks": ["Plane-wave PAW calculations in VASP 6.6.1 (our patched build) of ordered supercells with the undoped lattice, on r²SCAN's structures (with rVV10 in a layered host), with no spin–orbit coupling. Our own script unfolds their bands onto the host's. The masses missed our check against measured plasma energies: for 10 pairs of host and dopant, HSE06's median error was 32%, and the meta-GGAs' 19 to 34%. In HSE06, Mo in In₂O₃ got no mass, and counts as a miss. P in Ge was within 1%, Sn in In₂O₃ about 10% too light, C in GaAs 45% too heavy, and Nb in SrTiO₃ 65% too light. Two labs' masses for Al in ZnO themselves differ by a factor of 1.8. Between two shapes of cell, for 120 donors and acceptors in r²SCAN, the dopant's effect on the Fermi level differed by a median of 0.006 eV (2% of its depth), and for one in ten by over 0.04 eV (9%). Its effect on the mass differed by under 4% of the mass for nine in ten."], "agreement": {"margin": 0.03, "all methods": {"on_each_pair's_order": {"agree": 2, "disagree": 0, "too_close_to_tell": 8}}, "TASK against HSE06": {"on_each_pair's_order": {"agree": 2, "disagree": 0, "too_close_to_tell": 8}, "mean_difference": 0.033, "mean_absolute_difference_as_percent_of_the_mean_size": 8.7}, "LAK against HSE06": {"on_each_pair's_order": {"agree": 2, "disagree": 0, "too_close_to_tell": 8}, "mean_difference": 0.0298, "mean_absolute_difference_as_percent_of_the_mean_size": 7.9}, "r²SCAN against HSE06": {"on_each_pair's_order": {"agree": 0, "disagree": 0, "too_close_to_tell": 6}, "mean_difference": 0.0318, "mean_absolute_difference_as_percent_of_the_mean_size": 8.3}}}, {"quantity": "the electrons' optical mass over that of the undoped host's rigid bands with as many, less one, in %", "methods_and_checks": ["Plane-wave PAW calculations in VASP 6.6.1 (our patched build) of ordered supercells with the undoped lattice, on r²SCAN's structures (with rVV10 in a layered host), with no spin–orbit coupling. Our own script unfolds their bands onto the host's. Between two shapes of cell, for 120 donors and acceptors in r²SCAN, the dopant's effect on the Fermi level differed by a median of 0.006 eV (2% of its depth), and for one in ten by over 0.04 eV (9%). Its effect on the mass differed by under 4% of the mass for nine in ten."], "agreement": {"margin": 8.0, "all methods": {"on_each_pair's_order": {"agree": 0, "disagree": 0, "too_close_to_tell": 10}}, "TASK against HSE06": {"on_each_pair's_order": {"agree": 0, "disagree": 0, "too_close_to_tell": 10}, "mean_difference": 2.8, "mean_absolute_difference_as_percent_of_the_mean_size": null}, "LAK against HSE06": {"on_each_pair's_order": {"agree": 0, "disagree": 0, "too_close_to_tell": 10}, "mean_difference": 2.8, "mean_absolute_difference_as_percent_of_the_mean_size": null}, "r²SCAN against HSE06": {"on_each_pair's_order": {"agree": 0, "disagree": 0, "too_close_to_tell": 6}, "mean_difference": 3.0, "mean_absolute_difference_as_percent_of_the_mean_size": null}}}, {"quantity": "the rise of the vertical absorption edge with electrons, at the undoped lattice, in eV", "methods_and_checks": ["Plane-wave PAW calculations in VASP 6.6.1 (our patched build) of ordered supercells with the undoped lattice, on r²SCAN's structures (with rVV10 in a layered host), with no spin–orbit coupling. Our own script unfolds their bands onto the host's. None of these functionals has the carriers' dynamical screening, which narrows a real doped crystal's gap, and only the hybrid has part of their exchange. The rise of the absorption edge, or of the Fermi level over the valence edge, missed our check: for 10 donors in oxides and GaN, HSE06's was always above the measured one, by a median of 0.24 eV, or 82%, and the meta-GGAs' by 0.23 to 0.29 eV. It had the right order in 39 of the 41 pairs of one lab's samples that differ by over 0.05 eV."], "agreement": {"margin": 0.03, "all methods": {"on_each_pair's_order": {"agree": 13, "disagree": 2}}, "TASK against r²SCAN": {"on_each_pair's_order": {"agree": 13, "disagree": 2}, "mean_difference": -0.237, "mean_absolute_difference_as_percent_of_the_mean_size": 19.1}, "LAK against r²SCAN": {"on_each_pair's_order": {"agree": 13, "disagree": 1, "too_close_to_tell": 1}, "mean_difference": -0.151, "mean_absolute_difference_as_percent_of_the_mean_size": 12.2}, "HSE06 against r²SCAN": {"on_each_pair's_order": {"agree": 9, "disagree": 1}, "mean_difference": -0.0652, "mean_absolute_difference_as_percent_of_the_mean_size": 5.0}}}]}